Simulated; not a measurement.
{"formula": "AgIn2", "space_group": "I4/mcm", "property": "vacancy", "of": {"defect": "In vacancy", "charge": 0}, "method": {"name": "r²SCAN supercell, relaxed in a fixed cell", "program": "dft", "known_error": "In 25 pure metals the vacancy's energy was 0.3 eV from the measured one on average and up to 1.1 eV off; no alloy or metallic compound was checked, and of magnetic compounds only two oxides, whose O vacancies were 0.3 and 0.9 eV too high."}, "notes": ["It is in a supercell of 48 atoms that repeats every 11.3 Å.", "In the compound the chemical potential of In is at most its element's, and wherever it is lower, the vacancy costs less by as much.", "The remaining notes are on the crystal's structure and ground state.", "A real form can lie above another if it is made at high pressure or temperature. DFT can also misrank two forms, as r²SCAN puts rutile above anatase, and hcp Co above bcc."], "structure": {"cell": {"a": 6.895, "c": 5.658}, "sites": [["Ag", "4a", 0, 0, 0.25], ["In", "8h", 0.1548, 0.6548, 0]], "relaxed_in": "r²SCAN", "starting_structure": "a measured one from the Crystallography Open Database"}, "values": {"formation_energy_with_its_atom_put_in_its_element_eV": 0.73, "the_same_with_no_atom_moved_eV": 0.82, "element_as": "tetragonal In (space group I4/mmm)", "change_of_net_moment_muB": 0.0}, "ground_state": {"method": "r²SCAN", "program": "dft", "energy_above_hull_meV_per_atom": 19, "magnetic_order": "none"}, "notes_on_the_results": {"notes": ["Relaxing moves the nearest atoms: 4 Ag by 0.03 Å outwards on average; 7 In by 0.10 Å inwards on average.", "The final run's finer k-points lowered the vacancy's energy by 0.30 eV, which is included. A learned potential (PET-OMat) gave DFT its first guess, and found no other low minimum by pushing the atoms around this vacancy.", "The remaining notes are on the crystal's structure and ground state.", "The crystal lies 19 meV per atom above another structure of this formula, one built by analogy with a form of AuIn₂, in space group Fm-3m."]}, "run_times": {"this_property": ["The learned potential PET-OMat, relaxations of a supercell with a vacancy (47 atoms, 1 defect position): 59 s on 16 vCPUs (AMD EPYC).", "r²SCAN relaxation in a fixed cell, 2 runs (3×3×3 k-mesh): 53 s (48 atoms, 4 steps) and 61 s (47 atoms, 5 steps) on 16 vCPUs (AMD EPYC).", "r²SCAN single point, 4 runs (47 atoms): from 42 s (3×3×3 k-mesh) to 1.9 min (5×5×5 k-mesh) on 16 vCPUs (AMD EPYC), summing to 5.1 min.", "r²SCAN single point, 2 runs (6 atoms): 6 s (6×6×6 k-mesh) and 12 s (10×10×10 k-mesh) on 4 vCPUs (AMD EPYC).", "Together these used 2.2 vCPU-hours.", "Its runs, timed or not, include those on the perfect crystal, but not any shared ones behind its element's energy."]}}